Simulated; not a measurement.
{"formula": "Sr2SbO2Se2", "space_group": "C2/m", "property": "optical response and colour of a metal", "method": {"name": "r²SCAN", "program": "dft", "known_error": "In our tests on 21 metals, its reflectance near 633 nm missed the measured one by 4 percentage points in the median, but by 19 to 28 in copper, TiN and AuAl₂, and in an earlier test by 38 in VN."}, "notes": ["The spectrum is that of independent particles, without local fields or spin–orbit coupling. The free electrons' damping isn't calculated, but taken as 0.1 eV. The transitions between bands are smeared by 0.1 eV, and their lifetimes, which would smooth peaks and dips, are left out.", "A reflectance is a flat surface's at normal incidence, and the colour is that of its mirror reflection in daylight. They and ε are means over polarisations. The film is free-standing and has that mean ε, and the sunlight is AM1.5G. The sphere is far smaller than the wavelength, and a value for a range is a mean over photon energy. The dip is the lowest clear local minimum from 390 to 750 nm, and its place is only rough.", "The lowest plasmon is taken as the first energy at which ε₁ rises through zero with an ε₂ under 2, or under 5 if that zero is sharp. The strongest peak of energy loss can lie far higher."], "values": {"unscreened_plasma_energy_of_free_electrons_eV": 2.04, "least_unscreened_plasma_energy_over_polarisations_eV": 0.54, "polarisation_of_plasmon_and_onset": "in the direction in which the crystal conducts best", "lowest_plasmon_eV": 1.13, "interband_onset_eV": 1.91, "width_of_clear_window_above_plasmon_eV": 0.78, "reflectance_percent": {"450 nm": 24, "550 nm": 26, "633 nm": 24, "650 nm": 24}, "permittivity_at_633_nm": {"ε1": 8.5, "ε2": 2.0}, "dip_in_reflectance": {"wavelength_nm": 400, "reflectance_percent": 17}, "interband_ε2": {"0.5 eV": 0.0, "0.75 eV": 0.0, "1 eV": 0.0, "1.25 eV": 0.0, "1.5 eV": 0.0, "2 eV": 2.2, "3 eV": 2.5, "5 eV": 7.2}, "colour_CIELAB": {"L*": 58, "a*": -4, "b*": 3, "C*": 5}, "sunlight_absorbed_by_an_opaque_piece_percent": 76, "daylight_through_a_10_nm_film_percent": 62, "width_of_hyperbolic_range_eV": 0.78, "absorption_of_a_small_sphere_in_water_um2_per_um3": {"400 to 700 nm": 7.4, "700 to 1350 nm": 3.6}, "mean_interband_ε2_from_800_to_2500_nm": 0.0}, "structure": {"cell": {"a": 12.439, "b": 3.927, "c": 7.376, "beta": 120.74}, "sites": [["Sr", "4i", 0.1944, 0, 0.7472], ["Sb", "2a", 0, 0, 0], ["O", "4i", 0.184, 0, 0.0743], ["Se", "4i", 0.4482, 0, 0.6917]], "relaxed_in": "r²SCAN", "starting_structure": "a calculated one from the Alexandria database"}, "ground_state": {"method": "r²SCAN", "program": "dft", "energy_above_hull_meV_per_atom": 138, "magnetic_order": "none"}, "notes_on_the_results": {"notes": ["The free electrons' plasma energy is 2.04 eV (3.1 along b, 1.5 at 4° from c and 0.5 nearly perpendicular to the bc plane). The plasmon is given for light polarised in the direction in which the crystal conducts best. With the transitions between bands, the lowest plasmon lies at 1.13 eV, where that polarisation's ε₁ rises through zero and ε₂, with the free electrons' part, is 0.68.", "Up to 8 eV, the mean ε₂ of the transitions between bands has local peaks of 5.2 at 2.5 eV and 8.4 at 5.5 eV. For light polarised in the direction in which the crystal conducts best, the ε₂ of the transitions between bands first reaches 1 at 1.91 eV. It stays under 1 from the plasmon up to 1.91 eV, which is a clear window of 0.78 eV.", "At 633 nm, by axis, ε is 5.9 + 1.1i at 15° from a, 8.6 + 1.6i along b and 11 + 3.4i at 16° from c. Depending on the polarisation, the reflectance runs from 18 to 30%, a contrast of 11 points by the unrounded values.", "Between 0.5 and 5 eV, a small sphere of it in water absorbs with its most prominent peak at 0.95 eV, where its cross-section for each volume is 29 μm² per μm³ and ε is −3.4 + 1.1i for the polarisation that absorbs most. The sphere's plasmon needs ε₁ near −3.5 and a small ε₂.", "From 0.3 eV, the lowest energy that is looked at, to 1.08 eV the crystal is hyperbolic: ε₁ is negative for one polarisation and positive for another, and in both larger in size than ε₂. The loss matters least at 0.67 eV, where ε is −14 + 3.2i along b and 4.7 + 0.12i nearly perpendicular to the bc plane. Its upper end is set by the negative ε₁, and just beyond it ε is −0.62 + 0.75i along b."]}, "run_times": {"this_property": ["r²SCAN single point with independent-particle optics (7 atoms, 384 k-points, 96-point k-mesh for the optics, 95 bands, k·p interpolation between the k-points): 56 s on 4 vCPUs (AMD EPYC)."]}}